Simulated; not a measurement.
{"material": "amorphous Ta₆₀Zr₃₄Te₆ oxide", "family": "optical oxide films and glasses", "design": {"base": "Ta", "second": "Zr", "second_percent": 34, "third": "Te", "third_percent": 6, "fourth": null, "fourth_percent": 0}, "nominal_atomic_percent": {"O": 69.7, "Ta": 18.18, "Te": 1.82, "Zr": 10.3}, "method": "One cell of this glass, which learned potentials quenched from the melt and DFT then relaxed. One cell's values scatter about the glass's. Springs kept the hot anions from pairing. So fast a quench leaves more disorder than a real glass has, and the composition may really crystallise or unmix. VASP then calculated the cells in r²SCAN+rVV10 at one k-point, without spin. A cell counts as relaxed if no force is over 0.15 eV/Å. A learned potential proposes how the ions follow a strain or a field, and directions in which it slides are pinned. That can leave one cell's modulus a fifth too high. The moduli are Voigt's averages, an upper bound. Neighbours are counted within 1.32 times the cation's usual distance to its three nearest anions, and their means are over the cations. The mean bond length averages each kind of bond's median. The formation energy is from the elements' crystals and molecules, whose runs had their own cutoff and k-meshes, with no correction. The electrons' responses are plain r²SCAN's. The spectrum is of independent electrons on a finer mesh, with the empty bands raised by HSE06's shift. Tauc's line is fitted where α is 30,000 to 200,000 per cm, and no gap is given where it ends well below the cells' lowest transitions. The index is at 633 nm, from ε∞ in a finite field, with that spectrum's dispersion.", "check_against_measurements": {"summary": "Against measurements on dense films and bulk glasses of oxides and oxynitrides, this method's mean error, and its root-mean-square error in a change, were: density 1% low and 5% (45 cases); Young's modulus 18% low and 21% (29 cases); index 1% high and 3% (34 cases); dielectric constant κ 3% low and 37% (76 cases); Tauc gap 13% low and 23% (31 cases, and 1 with no value). Over amorphous materials of all sorts, they were 1% high and 2% for 50 bond lengths, and 1% high and 13% for 53 coordination numbers. No formation energy or thermal conductivity was compared.", "properties": {"density": {"bar": "met", "least_change_taken_as_resolved": "12%"}, "Young's modulus": {"bar": "missed, with an error in a change of 21% (23% among films), against a bar of 11% and 64% for predicting no change", "least_change_taken_as_resolved": "26%"}, "refractive index": {"bar": "missed, with an error in a change of 4.1% among films, against a bar of 3.5% and 19% for predicting no change", "least_change_taken_as_resolved": "7%"}, "dielectric constant κ": {"bar": "missed, with an error in a change of 37% (45% among films), against a bar of 15% and 90% for predicting no change", "least_change_taken_as_resolved": "57%"}, "Tauc gap": {"bar": "missed, with an error in a change of 23%, against a bar of 9% and 39% for predicting no change", "least_change_taken_as_resolved": "26%"}, "mean bond length": {"bar": "missed, with an error in a change of 2.7% among films, against a bar of 2% and 22% for predicting no change", "least_change_taken_as_resolved": "4%"}, "mean coordination number": {"bar": "missed, with an error in a change of 13% (15% among films), against a bar of 10% and 69% for predicting no change", "least_change_taken_as_resolved": "17%"}}}, "known_limit": "In the comparison with measurements, five of nine films with much La or Zr had a calculated κ of 1.6 to 1.8 times the measured one, though two of LaLuO₃ had a third too little. So a rise in κ that comes from adding either may not be real.", "atoms_in_the_cell": {"O": 69, "Ta": 18, "Te": 2, "Zr": 10}, "density_g_per_cm3": 6.917, "youngs_modulus_gpa": 98.721, "mean_coordination": 5.867, "mean_bond_length_angstrom": 2.025, "formation_energy_ev_per_atom": -3.094, "static_dielectric_constant": 19.829, "refractive_index": 2.151, "tauc_gap_ev": 4.467, "bulk_modulus_gpa": 78.253, "shear_modulus_gpa": 38.272, "electronic_dielectric_constant": 4.436, "hse06_gap_between_levels_at_gamma_ev": 4.179, "failures": [], "structure_from_the_learned_potential": {"cubic_cell_side_angstrom": 11.123, "positions_angstrom": {"O": [[9.057, 4.389, 2.198], [6.266, 2.882, 6.199], [8.001, 10.032, 5.968], [8.952, 10.102, 8.262], [1.463, 8.813, 5.796], [7.064, 6.297, 4.328], [9.43, 6.965, 10.618], [0.135, 4.845, 4.136], [4.436, 7.257, 4.124], [6.74, 2.44, 1.855], [10.955, 1.53, 0.28], [6.702, 8.323, 0.975], [5.146, 9.532, 8.869], [10.747, 2.826, 7.362], [11.116, 0.03, 3.568], [1.363, 2.836, 5.43], [10.085, 7.951, 5.427], [6.693, 3.806, 3.903], [10.119, 2.228, 4.161], [2.86, 10.358, 7.878], [5.222, 6.778, 10.533], [10.235, 4.673, 9.32], [2.887, 4.69, 2.171], [10.766, 0.04, 6.244], [0.072, 10.218, 9.729], [5.593, 5.507, 6.475], [8.088, 4.032, 7.424], [7.332, 8.918, 9.677], [8.234, 6.201, 6.406], [4.767, 4.085, 0.324], [2.188, 4.831, 8.346], [7.222, 3.403, 10.402], [10.687, 5.342, 6.728], [3.81, 7.224, 7.488], [1.669, 6.416, 5.669], [7.256, 10.976, 1.318], [4.457, 9.551, 0.909], [6.688, 8.228, 6.85], [8.914, 7.408, 2.322], [8.854, 9.834, 3.594], [9.19, 1.685, 1.959], [2.0, 3.26, 10.745], [7.458, 1.307, 4.142], [3.275, 8.417, 10.17], [6.746, 8.59, 3.505], [1.563, 6.853, 2.862], [3.435, 4.316, 6.065], [2.51, 9.625, 3.49], [9.398, 9.51, 0.592], [2.808, 0.62, 5.257], [7.28, 5.636, 0.771], [6.127, 0.288, 7.466], [1.032, 2.972, 2.332], [9.809, 7.419, 8.096], [0.811, 1.527, 9.028], [8.878, 3.994, 4.99], [5.005, 4.544, 8.866], [8.601, 1.394, 6.786], [7.424, 5.916, 9.17], [11.041, 5.499, 1.111], [5.078, 0.002, 3.304], [4.368, 2.556, 4.318], [3.01, 0.455, 10.368], [3.968, 1.734, 1.801], [8.798, 1.296, 9.575], [5.812, 0.949, 10.148], [3.714, 1.95, 7.553], [1.519, 0.228, 1.442], [1.139, 7.88, 8.214]], "Ta": [[1.125, 0.41, 10.58], [9.001, 5.682, 8.232], [0.25, 7.234, 6.588], [11.078, 1.445, 2.221], [3.27, 3.305, 0.978], [8.402, 3.052, 3.251], [5.415, 8.578, 10.646], [8.038, 9.415, 1.898], [5.735, 1.725, 3.326], [7.06, 4.713, 5.699], [3.944, 5.317, 7.546], [1.004, 5.075, 2.529], [2.868, 8.577, 8.419], [9.1, 6.074, 1.118], [6.228, 4.967, 10.393], [3.191, 2.433, 5.798], [10.743, 3.661, 5.619], [7.047, 9.733, 7.829]], "Te": [[7.148, 2.241, 7.732], [5.904, 6.976, 2.959]], "Zr": [[7.424, 1.476, 0.011], [3.497, 10.747, 2.076], [1.262, 10.636, 5.056], [9.123, 0.216, 4.893], [10.127, 0.779, 8.154], [0.791, 3.667, 9.04], [2.513, 7.704, 4.325], [9.481, 8.826, 9.832], [8.052, 8.062, 5.26], [4.335, 0.444, 8.789]]}}, "structure_relaxed_by_dft": {"cubic_cell_side_angstrom": 10.99, "positions_angstrom": {"O": [[8.991, 4.444, 2.23], [6.235, 2.665, 6.066], [7.904, 9.687, 5.873], [8.732, 9.804, 8.289], [1.371, 8.692, 5.7], [6.894, 6.142, 4.448], [9.289, 6.682, 10.122], [0.543, 4.561, 4.077], [4.548, 7.503, 3.672], [6.651, 2.487, 1.831], [10.797, 1.349, 0.11], [6.427, 8.334, 1.245], [4.775, 9.302, 8.806], [10.534, 2.694, 7.116], [0.392, 0.145, 3.377], [1.287, 2.096, 5.279], [10.11, 7.439, 5.29], [6.495, 3.746, 3.855], [10.018, 2.158, 3.888], [2.541, 10.399, 9.048], [5.091, 6.572, 10.947], [9.989, 4.39, 9.186], [2.97, 4.667, 1.902], [10.525, 10.929, 6.146], [0.004, 10.394, 9.365], [5.008, 5.093, 6.108], [7.84, 3.876, 7.441], [6.92, 8.657, 9.69], [8.087, 5.898, 6.426], [4.652, 3.794, 0.08], [1.729, 5.827, 8.226], [7.033, 3.382, 10.124], [10.786, 5.083, 6.601], [3.674, 7.467, 7.295], [2.073, 6.289, 5.666], [7.435, 10.792, 1.116], [4.289, 9.757, 0.636], [6.557, 7.902, 6.847], [8.969, 7.28, 2.035], [9.054, 10.002, 3.253], [9.084, 1.825, 1.71], [1.869, 3.795, 10.301], [7.371, 1.32, 4.001], [3.12, 7.875, 10.233], [7.167, 8.324, 3.504], [1.637, 6.887, 2.908], [2.438, 3.808, 6.949], [2.643, 9.719, 3.635], [9.459, 9.156, 0.326], [2.893, 0.263, 6.133], [7.306, 5.489, 0.591], [6.004, 0.063, 7.497], [1.144, 2.933, 1.981], [9.722, 7.196, 7.79], [0.931, 1.762, 8.795], [8.751, 3.826, 4.947], [4.537, 5.056, 8.751], [8.396, 1.252, 6.716], [7.077, 5.912, 8.936], [0.082, 5.473, 1.002], [5.117, 0.099, 3.36], [4.108, 2.522, 4.576], [3.095, 1.461, 10.445], [3.94, 1.861, 1.994], [8.62, 1.411, 9.302], [5.866, 0.862, 10.219], [4.085, 1.98, 7.735], [1.663, 0.248, 1.209], [0.878, 8.238, 8.224]], "Ta": [[1.323, 0.563, 10.235], [8.781, 5.551, 8.279], [0.439, 7.029, 6.568], [0.02, 1.435, 2.034], [3.054, 3.164, 0.619], [8.272, 2.994, 3.133], [5.242, 8.39, 10.646], [8.191, 9.248, 1.757], [5.492, 1.92, 3.323], [6.814, 4.518, 5.693], [3.505, 5.512, 7.303], [1.228, 5.113, 2.415], [2.768, 8.512, 8.607], [9.136, 5.899, 0.895], [6.003, 4.95, 10.225], [3.099, 2.152, 6.096], [10.66, 3.447, 5.378], [6.848, 9.391, 7.863]], "Te": [[7.006, 2.094, 7.725], [6.093, 6.874, 2.809]], "Zr": [[7.535, 1.568, 0.081], [3.52, 10.756, 2.122], [1.271, 10.68, 5.093], [8.798, 0.148, 4.891], [10.054, 0.817, 8.031], [0.827, 3.949, 8.517], [2.675, 7.752, 4.319], [9.895, 8.628, 9.415], [8.056, 7.684, 5.356], [4.414, 0.488, 9.004]]}}, "run_times": ["melt and quench on the learned potential PET-MAD-S 1.6 (with VASP's single points, to correct its pressure), 6 runs (99 atoms): 6,226 to 6,642 s each on 4 vCPUs (AMD EPYC).", "r²SCAN+rVV10 relaxation in VASP, 6 runs (99 atoms): 352 to 3,402 s each on 16 vCPUs (AMD EPYC, Intel Xeon).", "r²SCAN response to a field in VASP, 4 runs (99 atoms): 1,950 to 2,054 s each on 16 vCPUs (AMD EPYC, Intel Xeon).", "r²SCAN+rVV10 force constants in VASP, 4 runs (99 atoms): 549 to 805 s each on 16 vCPUs (AMD EPYC, Intel Xeon).", "r²SCAN+rVV10 elastic constants in VASP, 6 runs (99 atoms): 1,025 to 1,833 s each on 16 vCPUs (AMD EPYC, Intel Xeon).", "HSE06 levels in VASP, 4 runs (99 atoms): 171 to 425 s each on 16 vCPUs (AMD EPYC, Intel Xeon).", "r²SCAN optical spectrum in VASP, 4 runs (99 atoms): 807 to 1,330 s each on 16 vCPUs (AMD EPYC)."]}